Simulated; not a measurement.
{"formula": "YCo4B4", "space_group": "P4_2/n", "property": "magnetic moments under pressure", "method": {"name": "r²SCAN, from cells of slightly less and more volume with the shape and atoms relaxed, at 0 K", "program": "dft", "known_error": "In our tests of r²SCAN on three strongly magnetic metals, the net moment's fall with pressure was within 12% of the measured one in two of them, but three times too small in YFe₂, and in 29 crystals whose d ln m/d ln V was 1 or more, another meta-GGA found no magnetic order in half, and typically differed by a factor of two in the rest."}, "caution": "Some of these results are doubtful; see the notes after them.", "structure": {"origin_choice": 2, "cell": {"a": 6.905, "c": 3.779}, "sites": [["Y", "2a", 0.25, 0.25, 0.25], ["Co", "8g", 0.1086, 0.6321, 0.1416], ["B", "8g", 0.0486, 0.9123, 0.1453]], "relaxed_in": "r²SCAN", "starting_structure": "a calculated one from the Open Quantum Materials Database"}, "values": {"log_moment_slope_with_log_volume": 15.9, "hydrostatic_bulk_modulus_GPa": 221}, "ground_state": {"method": "r²SCAN", "program": "dft", "energy_above_hull_meV_per_atom": 0, "magnetic_order": "antiferromagnetic", "kind_of_order_is_decided_in_this_method": false}, "notes_on_the_results": {"notes": ["Those differ slightly, which adds to the error of any difference between the runs, and can by itself fail a check.", "With 2% less and more volume (steps of 0.02 in ln V), and the shape and atoms relaxed, in the same magnetic order, the pressure changes by +4.63 and −4.23 GPa, which is a bulk modulus of 221 GPa. Each 1% of volume changes a by 0.36% and c by 0.28%.", "The integral of the spin density's size, which is 0.14 μB per atom, changes by −34.21% when squeezed and by +29.29% when stretched, so d ln m/d ln V is 15.88.", "The remaining notes are on the crystal's structure and ground state.", "Learned potentials relaxed some other structures of this formula and put them higher, and DFT didn't calculate them, so one may still be lower.", "The magnetic order is undecided, since the lowest states are too close to rank with confidence. DFT often gives a metal weak moments that the real one lacks, so this one's may not be real."]}, "run_times": {"this_property": ["r²SCAN relaxation in a fixed cell, 8 runs (18 atoms, 450 k-points, spin-polarised): from 52 s (1 step) to 7.5 min (5 steps) on 16 vCPUs, summing to 37 min.", "r²SCAN relaxation in a fixed cell (18 atoms, 450 k-points, spin-polarised, 6 steps): 11 min on 16 vCPUs (AMD EPYC).", "Together these used 13 vCPU-hours."]}}